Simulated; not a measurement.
{"formula": "TeO2", "space_group": "P4_12_12", "property": "a dopant's or impurity's charge states, levels and formation energy", "of": {"defect": "P on Te's site"}, "series": ["Guests on Te's site in TeO2 (P4_12_12)", "P on Te's site in different crystals"], "results": {"r²SCAN": {"method": {"name": "r²SCAN supercell at one k-point, searched from several starting structures in PBEsol, corrected for its size, and set against HSE06's band edges, with the energies of the states that are stable or nearly so from a larger supercell of 96 atoms", "program": "VASP 6.6.1 for the supercells and the alignment of the band edges, and our DFT code for the host's permittivities, gap in HSE06 and competing phases, with our own scripts for the search, the relaxations and the size correction", "known_error": "As it's run here, 23 levels of single acceptors were 0.20 eV from measured ones on average, or 48% of their mean depth, and mostly too deep. It gave no value for 1 more, which may be the harder ones. The tests of the method as it's run here weren't blind: the calculation, and our rules for which values count, were refined after results on those cases had been seen, though nothing was fitted to them. With earlier builds and no larger supercell, a blind test missed our pass mark on 15 acceptors, whose depths were 0.20 eV from measured ones on average (75% of the mean depth), and mostly too large. Formation energies were checked only for 8 interstitial 3d metals in Si, and were 0.43 eV (16%) from measured ones on average, and mostly too low.", "formation_energies": "They are VASP's, all lowered by 0.07 eV, which is our DFT code's difference from it on single points at a charge of +1, each with its own elements. That is because VASP's PAW files here are lighter."}, "values": {"host_band_gap_in_HSE06_eV": 4.17, "stable_charges": [1, 0, -1], "further_charges_may_be_stable": true, "transition_levels": [{"charges": "+1/0", "above_valence_band_eV": 2.29, "below_conduction_band_eV": 1.88}, {"charges": "0/-1", "above_valence_band_eV": 2.46, "below_conduction_band_eV": 1.7}], "formation_energy_with_fermi_level_at_valence_band_top_eV": {"+1": -0.29, "0": 2.0, "-1": 4.47}, "formation_energy_with_fermi_level_in_mid_gap_eV": 1.8, "growth_for_these_energies": {"favours_the_defect": "most", "chemical_potentials_from_elements_at_0_K_eV": {"P": -4.32, "Te": 0.0}, "in_equilibrium_with": ["elemental Te", "solid P₂Te₄O₁₃ from the Materials Project"]}, "unpaired_electrons": {"+1": 0, "0": 1, "-1": 0}, "capture_of_a_carrier": {"charge_before": -1, "captures": "hole", "zero_phonon_line_eV": 2.46, "relaxation_energy_eV": 0.78, "mean_phonon_energy_meV": 56, "huang_rhys_factor": null, "classical_barrier_to_nonradiative_capture_eV": 0.92, "emission_peak_if_radiative_eV": 1.69, "emission_width_at_300_K_eV": 0.55}}, "bader_charges": {"method": "Bader's partition of r²SCAN's density in our DFT code, on VASP's structures and spins, in units of e. They are usually much smaller than formal charges.", "by_the_cell's_charge": {"+1": {"guest": 3.88, "atom_that_it_replaces": 2.48, "nearest_neighbours": [{"element": "O", "count": 4, "mean_charge": -1.48, "in_the_perfect_crystal": -1.24}]}, "0": {"guest": 3.87, "atom_that_it_replaces": 2.48, "nearest_neighbours": [{"element": "O", "count": 4, "mean_charge": -1.49, "in_the_perfect_crystal": -1.24}]}, "−1": {"guest": 3.86, "atom_that_it_replaces": 2.48, "nearest_neighbours": [{"element": "O", "count": 4, "mean_charge": -1.5, "in_the_perfect_crystal": -1.24}]}}}, "second_code": {"method": "Our DFT code repeated the stable states in r²SCAN as single points on VASP's structures and spins, with its own PAW files and its own energies of the elements. It then searched each for a lower electronic state, with the spin free and the atoms held. The structures, the band edges, any change in a larger supercell and any hydrogen-like estimate are taken from the first calculation, so those aren't checked.", "levels_above_valence_band": {"(+1/0)": {"VASP_eV": 2.29, "dft_eV": 2.31, "difference_as_percent_of_the_gap": 0.6}, "(0/−1)": {"VASP_eV": 2.46, "dft_eV": 2.47, "difference_as_percent_of_the_gap": 0.3}}, "formation_energy_from_the_elements_in_mid_gap": {"VASP_eV": -2.46, "dft_eV": -2.53, "difference_as_percent": -2.9}, "search_by_charge": {"+1": "It found no state more than 0.05 eV lower.", "0": "It found no state more than 0.05 eV lower.", "−1": "It found no state more than 0.05 eV lower."}}, "g0w0": {"method": "Our DFT code ran G₀W₀ from r²SCAN, without spin–orbit coupling, on the host's own cell, with a k-mesh of 3×3×2, and on the defect's closed shells, with the supercell's 48 sites and one k-point. A closed shell's quasiparticle gives the level with the atoms held, and our own code corrects that for the cell's size, taking its charge as a point. VASP's energy of the relaxation that follows is added where an electron leaves, and subtracted where one arrives. A level that takes several electrons at once is the mean of its steps. These levels weren't converged in the cell's size or checked against measurements, and a d or f level can depend strongly on the functional from which G₀W₀ starts.", "host's_gap_eV": 4.62, "levels": {"(+1/0)": {"r²SCAN's_level_as_percent_of_HSE06's_gap": 55, "G₀W₀'s_level_above_its_valence_band_eV": 2.54, "as_percent_of_its_gap": 55, "steps": [{"from_charge": 1, "to_charge": 0, "G₀W₀'s_level_with_the_atoms_held_eV": 3.86, "r²SCAN's_relaxation_energy_eV": 1.45, "change_in_a_larger_supercell_eV": 0.13}]}, "(0/−1)": {"r²SCAN's_level_as_percent_of_HSE06's_gap": 59, "G₀W₀'s_level_above_its_valence_band_eV": 2.57, "as_percent_of_its_gap": 56, "steps": [{"from_charge": -1, "to_charge": 0, "G₀W₀'s_level_with_the_atoms_held_eV": 1.7, "r²SCAN's_relaxation_energy_eV": 0.78, "change_in_a_larger_supercell_eV": 0.1}]}}}}, "HSE06": {"method": {"name": "HSE06 supercell at one k-point, with the atoms relaxed from where r²SCAN left them after a search in PBEsol, and corrected for its size, with r²SCAN's changes of energy in a larger supercell of 96 atoms", "program": "Our DFT code, after the semilocal runs in VASP 6.6.1, with our own scripts for the search, the relaxations and the size correction", "known_error": "As it's run here, 22 levels of single acceptors were 0.12 eV from measured ones on average, or 29% of their mean depth. It gave no value for 2 more, which may be the harder ones. The tests of the method as it's run here weren't blind: the calculation, and our rules for which values count, were refined after results on those cases had been seen, though nothing was fitted to them."}, "values": {"host_band_gap_eV": 4.2, "stable_charges": [1, 0, -1], "further_charges_may_be_stable": true, "transition_levels": [{"charges": "+1/0", "above_valence_band_eV": 2.27, "below_conduction_band_eV": 1.93}, {"charges": "0/-1", "above_valence_band_eV": 2.34, "below_conduction_band_eV": 1.85}], "capture_of_a_carrier": {"charge_before": -1, "captures": "hole", "zero_phonon_line_eV": 2.34, "relaxation_energy_eV": 0.83, "mean_phonon_energy_meV": 60, "huang_rhys_factor": null, "classical_barrier_to_nonradiative_capture_eV": 0.68, "emission_peak_if_radiative_eV": 1.51, "emission_width_at_300_K_eV": 0.58}}}, "DD-RSH-CAM": {"method": {"name": "DD-RSH-CAM supercell at one k-point, with the atoms relaxed from where r²SCAN left them after a search in PBEsol, and corrected for its size, with r²SCAN's changes of energy in a larger supercell of 96 atoms", "program": "Our DFT code, after the semilocal runs in VASP 6.6.1, with our own scripts for the search, the relaxations and the size correction", "known_error": "As it's run here, 20 levels of single acceptors were 0.53 eV from measured ones on average, or 122% of their mean depth, and mostly too deep. We count that as a miss. It gave no value for 4 more, which may be the harder ones. The tests of the method as it's run here weren't blind: the calculation, and our rules for which values count, were refined after results on those cases had been seen, though nothing was fitted to them."}, "values": {"host_band_gap_eV": 4.97, "stable_charges": [1, 0, -1], "further_charges_may_be_stable": true, "transition_levels": [{"charges": "+1/0", "above_valence_band_eV": 2.71, "below_conduction_band_eV": 2.26}, {"charges": "0/-1", "above_valence_band_eV": 2.74, "below_conduction_band_eV": 2.23}], "capture_of_a_carrier": {"charge_before": -1, "captures": "hole", "zero_phonon_line_eV": 2.74, "relaxation_energy_eV": 0.87, "mean_phonon_energy_meV": 62, "huang_rhys_factor": null, "classical_barrier_to_nonradiative_capture_eV": 1.01, "emission_peak_if_radiative_eV": 1.87, "emission_width_at_300_K_eV": 0.6}}}}, "agreement": "The functionals r²SCAN, HSE06 and DD-RSH-CAM agree that this defect can turn positive (a donor level) or negative (an acceptor level), and that it is stable at a charge of +1, 0 and −1. A level counts here however deep it is, and needn't dope the crystal. Further charges may be stable in each. Of the levels that can be compared, (0/−1) differs most: r²SCAN, HSE06 and DD-RSH-CAM put it 59%, 56% and 55% of the way up their gaps, and differ by 4% of the gap. These results aren't independent: the hybrids start from r²SCAN's structures and spins, or from each other's, and try no other charge, and r²SCAN takes HSE06's band edges.", "formation_energy_from_the_elements_in_mid_gap": {"about": "The guest comes from its element at 0 K, and any atom that it replaces returns to its own, so no compound limits their chemical potentials. The Fermi level is in the middle of HSE06's gap, and each method has its own lowest charge there. The elements have r²SCAN's structures and magnetic orders in each method, but for weak moments and moves worth under 0.05 eV, and any change that r²SCAN found in a larger supercell is added in each. Unless it's noted otherwise, the r²SCAN and rev-vdW-DF2 values are VASP's, shifted by our DFT code's difference from it on single points in r²SCAN. The HSE06 value comes from the same code and supercells as its levels, with no dispersion forces. The rev-vdW-DF2 value comes from single points in VASP on r²SCAN's structures and spins, at each charge within 0.5 eV of the lowest in r²SCAN. HSE06's and rev-vdW-DF2's formation energies haven't been checked against measurements.", "r²SCAN": {"program": "VASP, shifted towards our DFT code", "charge": 1, "energy_eV": -2.53}, "HSE06": {"program": "our DFT code", "charge": 1, "energy_eV": -2.7, "by_charge_with_fermi_level_at_valence_band_top_eV": {"+1": -4.8, "0": -2.53, "−1": -0.19}}, "rev-vdW-DF2": {"program": "VASP, shifted towards our DFT code", "charge": 1, "energy_eV": -2.04}, "agreement": {"on_the_sign": "they agree", "spread_eV": 0.66, "spread_as_percent_of_the_mean_size": 27}}, "explaining_quantities": {"about": "These are for the first supercell, and the charges that came out stable, except those whose energy is only an estimate. Each functional relaxes from the last one's structure, and stops once it's predicted to gain under 8 meV more (16 in r²SCAN, after its first step), so distances may be a few hundredths of an Å off its own minimum, or still the last one's. One k-point can split bonds that should be equal, by as much as 6% for a soft centre in a narrow gap, and so a splitting of that size doesn't show a real distortion. A guest's move off its site may be false too. Orbitals are Kohn–Sham ones at the supercell's one k-point, which misses the band edges, and count from that functional's own valence-band top with no correction for the cell's charge, so they aren't transition levels. The nearest atoms needn't all be bonded.", "host_band_edges_on_r²SCAN's_structure_with_the_mean_potentials_aligned": {"r²SCAN": {"valence_band_top_eV": 0.0, "conduction_band_bottom_eV": 3.41}, "HSE06": {"valence_band_top_eV": -0.56, "conduction_band_bottom_eV": 3.61}}, "host_static_permittivity_in_r²SCAN_principal_values": [19.5, 19.5, 24.2], "r²SCAN": {"moments_and_shares": "within VASP's atomic spheres", "nearest_atoms_of_the_replaced_atom_Å": {"O": [1.88, 1.88, 2.12, 2.12]}, "by_charge": {"+1": {"nearest_atoms_Å": {"O": [1.51, 1.52, 1.57, 1.59]}, "guest_off_its_site_Å": 0.53, "largest_move_of_a_host_atom_Å": 1.51, "the_cell's_moment_μB": 0, "highest_filled_orbital": {"eV": -0.03, "percent_on_the_guest": 0}, "lowest_empty_orbital": {"eV": 2.71, "percent_on_the_guest": 1}}, "0": {"nearest_atoms_Å": {"O": [1.48, 1.55, 1.55, 1.61]}, "guest_off_its_site_Å": 0.58, "largest_move_of_a_host_atom_Å": 1.58, "the_cell's_moment_μB": 1, "moment_on_the_guest_μB": 0.01, "highest_filled_orbital": {"eV": 0.92, "percent_on_the_guest": 1}, "lowest_empty_orbital": {"eV": 2.24, "percent_on_the_guest": 1}}, "-1": {"nearest_atoms_Å": {"O": [1.46, 1.56, 1.56, 1.62]}, "guest_off_its_site_Å": 0.64, "largest_move_of_a_host_atom_Å": 2.3, "the_cell's_moment_μB": 0, "highest_filled_orbital": {"eV": 1.59, "percent_on_the_guest": 0}, "lowest_empty_orbital": {"eV": 3.55, "percent_on_the_guest": 0}}}}, "HSE06": {"moments_and_shares": "Hirshfeld's and Voronoi's, in our DFT code", "nearest_atoms_of_the_replaced_atom_Å": {"O": [1.87, 1.87, 2.11, 2.11]}, "by_charge": {"+1": {"nearest_atoms_Å": {"O": [1.51, 1.52, 1.57, 1.58]}, "guest_off_its_site_Å": 0.52, "largest_move_of_a_host_atom_Å": 1.51, "the_cell's_moment_μB": 0, "highest_filled_orbital": {"eV": -0.03, "percent_on_the_guest": 0}, "lowest_empty_orbital": {"eV": 3.69, "percent_on_the_guest": 2}}, "0": {"nearest_atoms_Å": {"O": [1.48, 1.54, 1.54, 1.62]}, "guest_off_its_site_Å": 0.57, "largest_move_of_a_host_atom_Å": 1.57, "the_cell's_moment_μB": 1, "moment_on_the_guest_μB": 0.01, "highest_filled_orbital": {"eV": 0.93, "percent_on_the_guest": 1}, "lowest_empty_orbital": {"eV": 3.02, "percent_on_the_guest": 1}}, "-1": {"nearest_atoms_Å": {"O": [1.45, 1.55, 1.56, 1.62]}, "guest_off_its_site_Å": 0.64, "largest_move_of_a_host_atom_Å": 2.28, "the_cell's_moment_μB": 0, "highest_filled_orbital": {"eV": 1.63, "percent_on_the_guest": 0}, "lowest_empty_orbital": {"eV": 4.38, "percent_on_the_guest": 0}}}}, "DD-RSH-CAM": {"moments_and_shares": "Hirshfeld's and Voronoi's, in our DFT code", "nearest_atoms_of_the_replaced_atom_Å": {"O": [1.85, 1.85, 2.09, 2.09]}, "by_charge": {"+1": {"nearest_atoms_Å": {"O": [1.5, 1.5, 1.55, 1.56]}, "guest_off_its_site_Å": 0.53, "largest_move_of_a_host_atom_Å": 1.51, "the_cell's_moment_μB": 0, "highest_filled_orbital": {"eV": -0.06, "percent_on_the_guest": 0}, "lowest_empty_orbital": {"eV": 4.49, "percent_on_the_guest": 1}}, "0": {"nearest_atoms_Å": {"O": [1.46, 1.53, 1.53, 1.6]}, "guest_off_its_site_Å": 0.61, "largest_move_of_a_host_atom_Å": 1.6, "the_cell's_moment_μB": 1, "moment_on_the_guest_μB": 0.01, "highest_filled_orbital": {"eV": 0.85, "percent_on_the_guest": 1}, "lowest_empty_orbital": {"eV": 3.72, "percent_on_the_guest": 1}}, "-1": {"nearest_atoms_Å": {"O": [1.45, 1.53, 1.54, 1.61]}, "guest_off_its_site_Å": 0.66, "largest_move_of_a_host_atom_Å": 2.28, "the_cell's_moment_μB": 0, "highest_filled_orbital": {"eV": 1.72, "percent_on_the_guest": 0}, "lowest_empty_orbital": {"eV": 5.17, "percent_on_the_guest": 0}}}}}, "structure": {"host": {"relaxed_in": "r²SCAN", "relaxed_by": "our DFT code", "cell": {"a": 4.844, "c": 7.703}, "sites": [["Te", "4a", 0.0299, 0.0299, 0], ["O", "8b", 0.1388, 0.2619, 0.1841]], "starting_structure": "a measured one from the Crystallography Open Database"}, "defect_in_r²SCAN": {"supercell_vectors_Å": [[-9.689, 0.0, 0.0], [0.0, -9.689, 0.0], [-4.844, -4.844, 7.703]], "the_16_nearest_atoms_from_the_guest_by_charge_Å": {"+1": [["O", 0.9, 0.15, -1.21], ["O", 0.42, 0.71, 1.27], ["O", -0.06, -1.53, 0.38], ["O", -1.43, 0.56, -0.38], ["Te", 1.42, -2.47, 1.54], ["O", -0.97, -2.04, -2.49], ["O", -1.87, -1.19, 2.62], ["Te", -2.54, 1.45, -1.82], ["Te", 2.33, 1.73, -1.89], ["O", 1.51, 3.13, 0.52], ["Te", 2.07, 2.05, 1.96], ["O", 3.4, 1.14, -0.47], ["O", -0.96, 2.82, -2.29], ["O", -2.08, 0.41, -3.28], ["Te", -0.42, -0.83, -3.8], ["Te", -2.87, 1.89, 1.97]], "0": [["O", -1.44, -0.01, -0.34], ["O", 0.89, 0.38, -1.21], ["O", 0.28, 0.86, 1.26], ["O", 0.57, -1.46, 0.37], ["O", -2.14, -0.88, 2.37], ["Te", 1.43, -2.51, 1.79], ["Te", 1.69, 2.36, 1.79], ["Te", 1.96, 2.06, -2.0], ["O", -1.38, -1.63, -2.75], ["O", 1.04, 3.36, 0.33], ["O", 3.19, 1.65, -0.63], ["O", 2.75, -0.89, 2.26], ["O", 0.31, -2.02, 3.19], ["Te", -0.92, -0.35, 3.69], ["Te", 1.86, -2.78, -2.06], ["O", -1.85, -3.4, -0.66]], "-1": [["O", -1.37, -0.51, -0.11], ["O", 0.58, 0.6, -1.31], ["O", 0.15, 1.0, 1.19], ["O", 1.05, -1.2, 0.3], ["Te", 1.48, -2.4, 1.82], ["Te", 1.6, 2.49, 1.75], ["O", -1.51, -1.36, -2.81], ["Te", 1.81, 2.2, -2.03], ["O", 0.09, -1.88, 2.95], ["O", -2.38, -0.67, 2.49], ["O", 3.0, 1.73, -0.65], ["O", 0.98, 3.46, 0.25], ["O", 2.65, -0.76, 2.38], ["Te", 1.82, -2.62, -2.06], ["Te", -0.99, -0.23, 3.66], ["O", -1.87, -3.29, -0.74]]}}}, "notes": {"on all the methods": ["Charges from +1 to −1 were calculated, in a supercell of 48 atoms whose images lie 9.7 Å apart. There, at one mean-value k-point, away from Γ, VASP relaxed 59 defect structures with PBEsol, and then, with r²SCAN, the best at each charge that the defect held. A relaxation stops, often at its first step in the second functional, once it is predicted to gain under 4 meV more in the first or 8 meV in the second (16 after its first step), and that gain is counted. One that runs out of steps may have up to 50 meV left. The size correction (after Kumagai and Oba) uses a static permittivity of 19 to 24 by axis. Of the structures in PBEsol, 36 began from random distortions, at charges of +1, 0 and −1. Where PBEsol left other forms near the best there, the lowest few were relaxed in r²SCAN too. That stage, with its finds carried to nearby charges, lowered the first supercell's own state by 0.09 eV at +1. Since the first supercell's size can decide between close structures, two more of them, at charges of +1 and 0, were relaxed in r²SCAN in a larger one too. No clearly lower state came of that.", "Only the nearest neighbours are listed, so longer bonds may be left out.", "Every value leaves out spin–orbit coupling, which in r²SCAN narrows the host's gap by 0.09 eV (3%).", "The host was relaxed with its symmetry kept. On a coarser k-mesh that both codes took, VASP's gap with the supercell's PAW files differs from our DFT code's in HSE06 by +0.014 eV (+0.3%), and in DD-RSH-CAM by −0.061 eV (−1.2%). The conduction-band bottom is set by our DFT code's gap, so depths below it from VASP's cells would change by as much against VASP's own.", "DD-RSH-CAM's share of exact exchange comes from the electronic permittivity in r²SCAN, and wasn't made self-consistent. Fitted to the screening in the random-phase approximation on r²SCAN's bands, its inverse range is 1.34 Å⁻¹.", "The search can still miss a lower structure. In 91 settled defects of a random sample, twelve further random starting structures at each charge that they held lowered the least energy at some Fermi level by over 0.1 eV in 11, in r²SCAN's first supercell. The median of those falls was 0.4 eV (17% of the gap), and the largest 1.9 eV. Counting unstable charges too, 27 of 424 states fell by over 0.1 eV. This record's values include no such further random structures.", "At a charge of +1, the stage with random starts replaced the search's earlier state, for a gain of under 0.5 eV. That earlier state may not have gone on to any larger supercell or hybrid, where it could be the lower. ", "To scale any error here, 0.1 eV is 2.4% of this crystal's gap in HSE06. The tests and other runs of ours that the methods' notes cite mostly used earlier builds of the programs."], "on r²SCAN": ["Aligned by the mean electrostatic potential, HSE06's valence-band top lies 0.56 eV below r²SCAN's, and its conduction-band bottom 0.20 eV above r²SCAN's, whose gap is 3.41 eV with the supercell's settings. Unless it is said below, a deep level stays put while those edges move, so its depth changes by that edge's shift.", "With r²SCAN, VASP also relaxed the states that are stable or nearly so in a larger supercell, of 96 atoms whose images lie 12.4 Å apart, and corrected them likewise. That changed their energies by −0.11 eV at +1, +0.03 eV at 0 and +0.12 eV at −1. The results include those changes, while the structures and the relaxation that follows a capture are the first cell's. Any other charge takes the change of the nearest one that was repeated. Counting from the valence-band top, the first cell alone gave (+1/0) at 2.16 eV; (0/−1) at 2.37 eV. A still larger cell might move (+1/0) and the formation energy by up to as much again, either way.", "At a charge of −1, it has 4 O at 1.46 to 1.62 Å, where Te had 4 O at 1.88 to 2.13 Å, and lies 0.6 Å off the site, and one O atom has moved 2.3 Å off its site. At a charge of 0, with one unpaired electron and 65% of the atoms' spin on one Te, it has 4 O at 1.48 to 1.61 Å, where Te had 4 O at 1.88 to 2.13 Å, and lies 0.6 Å off the site, and one O atom has moved 1.6 Å towards the defect's site. At a charge of +1, it has 4 O at 1.51 to 1.59 Å, where Te had 4 O at 1.88 to 2.13 Å, and lies 0.5 Å off the site, and one O atom has moved 1.5 Å towards the defect's site.", "At a charge of −1 the defect can capture a hole from the valence-band top, which frees 2.46 eV. The atoms then move, by 5.6 amu^½ Å in mass-weighted distance, and give 0.78 eV to phonons, so the emission peaks at 1.69 eV. Of that relaxation, 0.30 eV is the correction for the cell's size, mostly for the ions' polarisation beyond it. The motion and its forces are only those within the cell. By the forces that set off that motion, the phonons' mean energy is 56 meV. That makes the band 0.49 eV wide at half its height in the cold, and 0.55 eV at 300 K. The two states' parabolas cross 0.92 eV up, which is the classical barrier to capture without light. Any error in HSE06's gap passes into these energies. Stiff modes rule the phonons' mean energy, and far softer ones the atoms' motion, so that Huang–Rhys factor can't be trusted. The hole is taken from its band's edge, though by this method it first traps itself in this crystal, by 0.35 eV, which would lower the zero-phonon line by as much. In our tests of an earlier version of this method in GaN, emission peaks were 0.15 to 0.9 eV too low, or 4 to 26% of its gap.", "The search stops at a charge of −1, though the defect may have room for more electrons. So a level may be missing, and the formation energy too high where the Fermi level is high. Runs beyond it were made, but some didn't settle or moved atoms too far out for this cell.", "O₂ is taken as no richer than at 1000 K and 1 bar, and all else is at 0 K. With the Fermi level less than 0.29 eV above the valence-band top its energy is below zero, so it would form until it had pushed the Fermi level back.", "The charge 0 is stable by only 0.09 eV, which is within this method's error, so it may not be stable at all. HSE06 often makes so wide a gap too narrow, by a few tenths of an eV or, in the widest, by over 2 eV, so levels may lie further from one edge or both than is given, and one just inside the true gap may be missed. The edges' error also passes into the formation energies of charged states, and of those with a shallow or localised carrier.", "The chemical potentials rest on energies at 0 K in r²SCAN, by our DFT code, of the elements, the host and any competing phases, each relaxed within its symmetry and searched for lower magnetic states in small cells. Those phases were picked from lists of known and predicted crystals by earlier calculations and learned potentials' estimates, so one may have been missed. Unmeasured cells that seem to be only the host with a little of the guest weren't counted.", "Between the charges +1 and 0 this P's Bader charge changes by only 0.01 e, so the carriers that make that difference probably lie mostly on the host's atoms.", "Between the charges 0 and −1 this P's Bader charge changes by only 0.01 e, so the carriers that make that difference probably lie mostly on the host's atoms."], "on HSE06": ["Our DFT code then relaxed the perfect cell and three of the defect's structures in HSE06, on the same lattice. The perfect cell's atoms moved by up to 0.02 Å, which gained 0.09 eV, and the defect's structures were given the same moves beforehand. The valence-band top and the gap of 4.20 eV are HSE06's by our DFT code for the crystal's own cell, whose atoms were relaxed likewise, but on a k-mesh and with its symmetry kept. That widened the gap by 0.03 eV.", "At each structure's end our DFT code searched for a lower electronic state, with the net spin free. The atoms were held in that search, so it can miss a state that is lower only once they have moved. For the states that count it found none more than 0.03 eV lower.", "With r²SCAN, VASP also relaxed the states that are stable or nearly so in a larger supercell, of 96 atoms whose images lie 12.4 Å apart, and corrected them likewise. That changed their energies by −0.11 eV at +1, +0.03 eV at 0 and +0.12 eV at −1. HSE06 wasn't run in that cell, and its energies at those charges are given the same changes. A still larger cell might move a level by up to as much again, either way. Any other charge takes the change of the nearest one that was repeated.", "As the Fermi level rises through the gap, the defect's charge goes from +1 to 0, then −1. (+1/0) lies 2.27 eV above the valence-band top and 1.93 eV below the conduction-band bottom. (0/−1) lies 2.34 eV above the valence-band top and 1.85 eV below the conduction-band bottom.", "Counting from the valence-band top, the study from r²SCAN's energies, in HSE06's gap of 4.17 eV on r²SCAN's structure, has (+1/0) at 2.29 eV; (0/−1) at 2.46 eV.", "At a charge of −1, it has 4 O at 1.45 to 1.62 Å, where Te had 4 O at 1.87 to 2.12 Å, and lies 0.6 Å off the site, and one O atom has moved 2.3 Å off its site. At a charge of 0, with one unpaired electron and 68% of the atoms' spin on one Te, it has 4 O at 1.48 to 1.62 Å, where Te had 4 O at 1.87 to 2.12 Å, and lies 0.6 Å off the site, and one O atom has moved 1.6 Å towards the defect's site. At a charge of +1, it has 4 O at 1.51 to 1.58 Å, where Te had 4 O at 1.87 to 2.12 Å, and lies 0.5 Å off the site, and one O atom has moved 1.5 Å towards the defect's site.", "The defect's own relaxation in HSE06 gained 0.05 eV at +1, 0.03 eV at 0 and 0.05 eV at −1.", "At a charge of −1 the defect can capture a hole from the valence-band top, which frees 2.34 eV. The atoms then move, by 5.5 amu^½ Å in mass-weighted distance, and give 0.83 eV to phonons, so the emission peaks at 1.51 eV. Of that relaxation, 0.31 eV is the correction for the cell's size, mostly for the ions' polarisation beyond it. The motion and its forces are only those within the cell. By the forces that set off that motion, the phonons' mean energy is 60 meV. That makes the band 0.53 eV wide at half its height in the cold, and 0.58 eV at 300 K. The two states' parabolas cross 0.68 eV up, which is the classical barrier to capture without light. Any error in HSE06's gap passes into these energies. Stiff modes rule the phonons' mean energy, and far softer ones the atoms' motion, so that Huang–Rhys factor can't be trusted. This hybrid's light, as it's calculated here, wasn't checked against measurement.", "The search stops at a charge of −1, though the defect may have room for more electrons. So a level may be missing where the Fermi level is high. Runs beyond it were made, but some didn't settle or moved atoms too far out for this cell.", "The charge 0 is stable by only 0.03 eV, which is within this method's error, so it may not be stable at all. HSE06 often makes so wide a gap too narrow, by a few tenths of an eV or, in the widest, by over 2 eV, so levels may lie further from one edge or both than is given, and one just inside the true gap may be missed."], "on DD-RSH-CAM": ["Our DFT code then relaxed the perfect cell and three of the defect's structures in DD-RSH-CAM, on the same lattice. The perfect cell's atoms moved by up to 0.05 Å, which gained 0.74 eV, and the defect's structures were given the same moves beforehand. The valence-band top and the gap of 4.97 eV are DD-RSH-CAM's by our DFT code for the crystal's own cell, whose atoms were relaxed likewise, but on a k-mesh and with its symmetry kept. That widened the gap by 0.08 eV. DD-RSH-CAM's share of exact exchange falls from 100% at short range to 20% at long range, which is the inverse of the crystal's electronic permittivity, and is half way between at 0.4 Å.", "At each structure's end our DFT code searched for a lower electronic state, with the net spin free. The atoms were held in that search, so it can miss a state that is lower only once they have moved. For the states that count it found none more than 0.03 eV lower.", "With r²SCAN, VASP also relaxed the states that are stable or nearly so in a larger supercell, of 96 atoms whose images lie 12.4 Å apart, and corrected them likewise. That changed their energies by −0.11 eV at +1, +0.03 eV at 0 and +0.12 eV at −1. DD-RSH-CAM wasn't run in that cell, and its energies at those charges are given the same changes. A still larger cell might move a level by up to as much again, either way. Any other charge takes the change of the nearest one that was repeated.", "As the Fermi level rises through the gap, the defect's charge goes from +1 to 0, then −1. (+1/0) lies 2.71 eV above the valence-band top and 2.26 eV below the conduction-band bottom. (0/−1) lies 2.74 eV above the valence-band top and 2.23 eV below the conduction-band bottom.", "Counting from the valence-band top, the study from r²SCAN's energies, in HSE06's gap of 4.2 eV, has (+1/0) at 2.29 eV; (0/−1) at 2.46 eV. That puts (+1/0) 1.88 eV and (0/−1) 1.70 eV below HSE06's conduction-band bottom.", "At a charge of −1, it has 4 O at 1.45 to 1.61 Å, where Te had 4 O at 1.85 to 2.10 Å, and lies 0.7 Å off the site, and one O atom has moved 2.3 Å off its site. At a charge of 0, with one unpaired electron and 70% of the atoms' spin on one Te, it has 4 O at 1.46 to 1.60 Å, where Te had 4 O at 1.85 to 2.10 Å, and lies 0.6 Å off the site, and one O atom has moved 1.6 Å towards the defect's site. At a charge of +1, it has 4 O at 1.50 to 1.56 Å, where Te had 4 O at 1.85 to 2.10 Å, and lies 0.5 Å off the site, and one O atom has moved 1.5 Å towards the defect's site.", "The defect's own relaxation in DD-RSH-CAM gained 0.14 eV at +1, 0.11 eV at 0 and 0.17 eV at −1.", "At a charge of −1 the defect can capture a hole from the valence-band top, which frees 2.74 eV. The atoms then move, by 5.2 amu^½ Å in mass-weighted distance, and give 0.87 eV to phonons, so the emission peaks at 1.87 eV. Of that relaxation, 0.31 eV is the correction for the cell's size, mostly for the ions' polarisation beyond it. The motion and its forces are only those within the cell. By the forces that set off that motion, the phonons' mean energy is 62 meV. That makes the band 0.55 eV wide at half its height in the cold, and 0.60 eV at 300 K. The two states' parabolas cross 1.0 eV up, which is the classical barrier to capture without light. Any error in DD-RSH-CAM's gap passes into these energies. Stiff modes rule the phonons' mean energy, and far softer ones the atoms' motion, so that Huang–Rhys factor can't be trusted. This hybrid's light, as it's calculated here, wasn't checked against measurement.", "The search stops at a charge of −1, though the defect may have room for more electrons. So a level may be missing where the Fermi level is high. Runs beyond it were made, but some didn't settle or moved atoms too far out for this cell.", "The charge 0 is stable by only 0.02 eV, which is within this method's error, so it may not be stable at all. In our tests on oxides of Zn, Cd or main-group metals, DD-RSH-CAM's gap was usually wider than the measured one, in nine of them by 0.7 eV on average. So this gap may be too wide, and levels may lie nearer one edge or both than is given."]}, "run_times": ["HSE06 single point, with a search for lower states, in our DFT code, 2 runs (48 atoms): 151 to 202 s each on 8 vCPUs (AMD EPYC).", "HSE06 relaxation, with a search for lower states, in our DFT code, 4 runs (48 atoms): 140 to 841 s each on 8 vCPUs (AMD EPYC, Intel Xeon).", "HSE06 band edges of the host in our DFT code (12 atoms): 13 s on 16 vCPUs (AMD EPYC).", "HSE06 relaxation of the host's own cell in our DFT code (12 atoms): 64 s on 8 vCPUs (Intel Xeon).", "HSE06 band edges of the host in our DFT code (12 atoms): 73 s on 8 vCPUs (Intel Xeon).", "DD-RSH-CAM single point, with a search for lower states, in our DFT code, 2 runs (48 atoms): 201 to 408 s each on 8 vCPUs (AMD EPYC, Intel Xeon).", "DD-RSH-CAM relaxation, with a search for lower states, in our DFT code, 4 runs (48 atoms): 189 to 789 s each on 8 vCPUs (AMD EPYC, Intel Xeon).", "DD-RSH-CAM band edges of the host in our DFT code (12 atoms): 32 s on 16 vCPUs (AMD EPYC).", "DD-RSH-CAM relaxation of the host's own cell in our DFT code (12 atoms): 380 s on 8 vCPUs (Intel Xeon).", "DD-RSH-CAM band edges of the host in our DFT code (12 atoms): 66 s on 8 vCPUs (AMD EPYC).", "HSE06 single point of a reference in our DFT code, 2 runs (3 to 4 atoms): 20 to 43 s each on 8 vCPUs (AMD EPYC).", "r²SCAN single point, with a search for lower states, in our DFT code, 4 runs (48 atoms): 40 to 67 s each on 8 vCPUs (Intel Xeon).", "r²SCAN single point of a reference in our DFT code, 2 runs (3 to 4 atoms): 3 to 10 s each on 8 vCPUs (AMD EPYC).", "G₀W₀ of the host in our DFT code (12 atoms): 9 s on 16 vCPUs (AMD EPYC).", "G₀W₀ of a doped supercell in our DFT code, 2 runs (48 atoms): 29 to 84 s each on 16 vCPUs (AMD EPYC)."]}